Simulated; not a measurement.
{"formula": "Cu2SiTe3", "space_group": "Imm2", "property": "band gap", "method": {"name": "HSE06, without phonons or spin–orbit coupling, but for the values that name the coupling", "program": "dft", "known_error": "In our tests HSE06 closed several narrow gaps, of up to 0.3 eV, and an optical one of 0.75 eV. A zero can also be false where the real crystal has a lower symmetry."}, "notes": ["The calculation keeps the crystal's symmetry, so it could miss a gap that needs orbitals or charges to order, or atoms to pair.", "The remaining notes are on the crystal's structure and ground state.", "r²SCAN+rVV10 puts Cu's and Ag's filled d levels too high, so such a compound's gap is typically 0.6 to 1.1 eV too narrow, and can close."], "values": {"band_gap_eV": 0.0, "band_gap_with_spin_orbit_eV": 0.0}, "structure": {"cell": {"a": 4.212, "b": 12.439, "c": 5.872}, "sites": [["Cu", "4d", 0, 0.3338, 0], ["Si", "2a", 0, 0, 0.0266], ["Te", "2b", 0, 0.5, 0.2564], ["Te", "4d", 0, 0.1693, 0.2599]], "relaxed_in": "r²SCAN+rVV10", "starting_structure": "a calculated one from the Materials Project"}, "ground_state": {"method": "r²SCAN+rVV10", "program": "dft", "energy_above_hull_meV_per_atom": 24, "band_gap_eV": 0.0, "band_gap_with_spin_orbit_eV": 0.0, "magnetic_order": "none"}, "notes_on_the_results": {"notes": ["The valence and conduction bands overlap, by at least 0.06 eV.", "When HSE06 is made self-consistent with spin–orbit coupling, any gap is still under 0.05 eV."]}, "run_times": {"this_property": ["HSE06 single point with band energies (6 atoms, 135 k-points, bands at 9 k-points): 2.3 min on 16 vCPUs (AMD EPYC).", "HSE06 single point (6 atoms, 135 k-points): 53 s on 16 vCPUs (AMD EPYC).", "HSE06+SOC single point with band energies (6 atoms, 135 k-points, bands at 3 k-points): 8.8 min on 16 vCPUs (AMD EPYC).", "Together these used 3.2 vCPU-hours."]}}